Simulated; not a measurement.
{"formula": "Ba2ScO3F", "space_group": "I4mm", "property": "point defect", "of": {"defect": "O vacancy", "site": ["O", "4b", 0, 0.5, 0.1447]}, "method": {"name": "HSE06 supercell at one k-point, with the atoms held where r²SCAN left them after a search in PBEsol, and corrected for its size", "program": "VASP 6.6.1, with our DFT code for the band gap and the permittivities, and pydefect 0.10.1 for the correction", "known_error": "Seven anion vacancies' levels were 0.5 eV from measured ones on average."}, "notes": ["The remaining notes are on the crystal's structure and ground state.", "The gap in r²SCAN is typically 20 to 30% too narrow, by our tests."], "caution": "Some of these results are doubtful; see the notes after them.", "values": {"host_band_gap_eV": 5.04, "stable_charges": [2, 1, 0], "further_charges_may_be_stable": true, "transition_levels": [{"charges": "+2/+1", "above_valence_band_eV": 2.87, "below_conduction_band_eV": 2.17}, {"charges": "+1/0", "above_valence_band_eV": 3.89, "below_conduction_band_eV": 1.15}]}, "structure": {"cell": {"a": 4.148, "c": 13.523}, "sites": [["Ba", "2a", 0, 0, 0], ["Ba", "2a", 0, 0, 0.275], ["Sc", "2a", 0, 0, 0.6258], ["O", "2a", 0, 0, 0.4764], ["O", "4b", 0, 0.5, 0.1447], ["F", "2a", 0, 0, 0.8036]], "relaxed_in": "r²SCAN", "starting_structure": "a calculated one from the Materials Project"}, "ground_state": {"method": "r²SCAN", "program": "our DFT code", "energy_above_hull_meV_per_atom": 0, "magnetic_order": "none"}, "notes_on_the_results": {"notes": ["Charges from +2 to 0 were calculated, in a supercell of 63 atoms whose images lie 11.1 Å apart. There, at one mean-value k-point, away from Γ, VASP relaxed eight defect structures with PBEsol, and then, with r²SCAN, the best at each charge that the defect held. A relaxation stops, often at its first step in the second functional, once it is predicted to gain under 4 meV more in the first or 8 meV in the second, and that gain is counted. One that runs out of steps may have up to 50 meV left. The size correction (after Kumagai and Oba) uses a static permittivity of 12 to 21 by axis. Of two sites it is on the one that is lowest at a charge of +2, by 0.23 eV in PBEsol. Its other charges were started only there, and on another site its levels may differ.", "VASP then ran HSE06 on three of the defect's structures and on the perfect cell, with the atoms held. Those are the states that were stable in r²SCAN or might become so, and the hybrid hasn't tested any other charge. The valence-band top is the perfect cell's highest level, moved by r²SCAN's step from its k-point to the true top, and the gap of 5.0 eV is HSE06's by our DFT code.", "As the Fermi level rises through the gap, the defect's charge goes from +2 to +1, then 0. (+2/+1) lies 2.87 eV above the valence-band top and 2.17 eV below the conduction-band bottom. (+1/0) lies 3.89 eV above the valence-band top and 1.15 eV below the conduction-band bottom. No negative state was found to be stable in the gap.", "Counting from the valence-band top, the study from r²SCAN's energies, in the same gap, has (+2/+1) at 2.83 eV; (+1/0) at 3.90 eV.", "At a charge of +2, its 2 nearest Sc (at first 2.09 Å away) move about 0.15 Å outwards. At a charge of +1, with one unpaired electron and 66% of the atoms' spin on two Sc and two Ba, its 2 nearest Sc (at first 2.09 Å away) move about 0.05 Å outwards. At a charge of 0, its 2 nearest Sc (at first 2.09 Å away) move about 0.05 Å outwards.", "No run was made at a negative charge, since the search stops where PBEsol shows no level of the defect's own for more electrons, so such a state isn't ruled out.", "The study in r²SCAN has these doubts, which the hybrid hasn't tested. With the Fermi level at the conduction-band bottom, F on O's site and a distant vacancy of F together cost 0.5 eV less, so there this vacancy may turn into such a pair.", "HSE06 often makes so wide a gap too narrow, by a few tenths of an eV or, in the widest, by over 2 eV, so levels may lie further from one edge or both than is given, and one just inside the true gap may be missed.", "Another form of this crystal is 4 meV per atom lower, so this one may be unstable to a distortion that this supercell can't hold."]}, "run_times": {"this_property": ["Our DFT code, r²SCAN single point (7 atoms, 72 k-points): 5 s on 4 vCPUs (Intel Xeon).", "Our DFT code, HSE06 single point with band energies (7 atoms, 75 k-points, bands at 2 k-points): 17 s on 16 vCPUs (Intel Xeon).", "Our DFT code, r²SCAN single point with band energies (7 atoms, 147 k-points, bands at 4 k-points): 5 s on 4 vCPUs (Intel Xeon).", "Our DFT code, r²SCAN DFPT Γ-point phonons, permittivity and Born charges with their ground state (7 atoms, 72 k-points, further k-points of its own for the field's response): 31 s on 4 vCPUs (AMD EPYC).", "pydefect, finite-size charge corrections, 9 runs: 2 to 3 s each on 4 vCPUs (AMD EPYC), summing to 22 s.", "Its runs, timed or not, include those on the perfect crystal, and the semilocal search for the defect's structures."]}}